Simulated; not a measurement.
{"formula": "C26H24Cl2N8NiO10S2", "space_group": "P-1", "property": "electric field gradients and quadrupole couplings", "method": {"name": "r²SCAN+rVV10", "program": "our DFT code", "known_error": "In our tests on 74 crystals, none a known magnet or with a U, 83 quadrupole couplings lay typically 10% from the measured ones, but small ones can be far off, and in four salts with nearly degenerate d orbitals Fe's Mössbauer splittings were mostly 1.6 to 3 times too large."}, "notes": ["The gradients are for atoms at rest. Vzz is the tensor's principal value of largest size. A coupling is the size of eQVzz/h, for the isotope's tabulated quadrupole moment Q (Stone, IAEA, INDC(NDS)-0833, 2021). A site's number counts its element's sites in the structure's order.", "The gradient at Ni is less sure than the known error says. In our repeats of gradients over 0.3 × 10²¹ V/m² that passed our other checks, our DFT code's and VASP's sizes differed by over a quarter at 17 of 48 sites of Ni and 12 of 44 of Ir, against 4% of all others.", "The gradients are those of the magnetic state, whose order, uneven filling of the orbitals or slight distortion can give a site a gradient or an asymmetry that the structure's symmetry forbids. Where it makes a site's atoms differ, the largest is given. An NQR line leaves out the hyperfine field of that order, which would split it.", "Our tests had no ²H, and no ¹⁴N in a molecule. Where water or a CH₃, NH₃ or NH₄ group turns, a measured coupling is an average, and can be far smaller.", "The remaining notes are on the crystal's structure and ground state.", "Without a U, the gap in r²SCAN+rVV10 of a compound with moments on an open d shell can be several times too narrow.", "r²SCAN+rVV10 can choose the wrong magnetic order, or give one to a crystal that really has none."], "caution": "Some of these results are doubtful; see the notes after them.", "structure": {"cell": {"a": 8.751, "b": 9.424, "c": 9.42, "alpha": 87.94, "beta": 89.49, "gamma": 73.51}, "sites": [["Ni", "1a", 0, 0, 0], ["C", "2i", 0.0238, 0.7482, 0.5361], ["C", "2i", 0.0314, 0.4633, 0.2851], ["C", "2i", 0.0687, 0.5708, 0.186], ["C", "2i", 0.1154, 0.5063, 0.6462], ["C", "2i", 0.119, 0.2329, 0.3906], ["C", "2i", 0.143, 0.6154, 0.555], ["C", "2i", 0.1734, 0.6952, 0.0031], ["C", "2i", 0.2348, 0.9645, 0.7469], ["C", "2i", 0.2464, 0.7558, 0.8861], ["C", "2i", 0.3046, 0.0808, 0.0701], ["C", "2i", 0.3619, 0.8867, 0.6648], ["C", "2i", 0.375, 0.6715, 0.8106], ["C", "2i", 0.4338, 0.7382, 0.6973], ["O", "2i", 0.1701, 0.0414, 0.1294], ["O", "2i", 0.2919, 0.8228, 0.3211], ["O", "2i", 0.4382, 0.1839, 0.6419], ["O", "2i", 0.4845, 0.595, 0.3717], ["O", "2i", 0.4883, 0.7192, 0.1488], ["N", "2i", 0.0075, 0.2881, 0.8246], ["N", "2i", 0.0533, 0.7822, 0.0722], ["N", "2i", 0.147, 0.3356, 0.3018], ["N", "2i", 0.177, 0.901, 0.8556], ["H", "2i", 0.042, 0.835, 0.4653], ["H", "2i", 0.1787, 0.0818, 0.7273], ["H", "2i", 0.2039, 0.4006, 0.6641], ["H", "2i", 0.2149, 0.1306, 0.4034], ["H", "2i", 0.2114, 0.9603, 0.1998], ["H", "2i", 0.2559, 0.5969, 0.5001], ["H", "2i", 0.2616, 0.1651, 0.9863], ["H", "2i", 0.3622, 0.1264, 0.1522], ["H", "2i", 0.3889, -0.0159, 0.0259], ["H", "2i", 0.404, 0.943, 0.5775], ["H", "2i", 0.4259, 0.5551, 0.8381], ["H", "2i", 0.4671, 0.3252, 0.3645], ["S", "2i", 0.2237, 0.515, 0.0657], ["Cl", "2i", 0.4587, 0.7374, 0.2996]], "relaxed_in": "r²SCAN+rVV10", "starting_structure": "a measured one from the Crystallography Open Database"}, "values": {"sites": {"Ni": {"Vzz_1e21_V_per_m2": 3.32, "asymmetry": 0.5, "isotope": "61Ni", "quadrupole_coupling_size_MHz": 13.0, "highest_NQR_line_MHz": 6.77}, "C1": {"Vzz_1e21_V_per_m2": 3.19, "asymmetry": 0.07}, "C2": {"Vzz_1e21_V_per_m2": 1.94, "asymmetry": 0.77}, "C3": {"Vzz_1e21_V_per_m2": -2.68, "asymmetry": 0.05}, "C4": {"Vzz_1e21_V_per_m2": 3.12, "asymmetry": 0.2}, "C5": {"Vzz_1e21_V_per_m2": 3.11, "asymmetry": 0.57}, "C6": {"Vzz_1e21_V_per_m2": 4.07, "asymmetry": 0.08}, "C7": {"Vzz_1e21_V_per_m2": -2.13, "asymmetry": 0.34}, "C8": {"Vzz_1e21_V_per_m2": 3.29, "asymmetry": 0.87}, "C9": {"Vzz_1e21_V_per_m2": -2.01, "asymmetry": 0.77}, "C10": {"Vzz_1e21_V_per_m2": 4.58, "asymmetry": 0.02}, "C11": {"Vzz_1e21_V_per_m2": 3.41, "asymmetry": 0.1}, "C12": {"Vzz_1e21_V_per_m2": 3.17, "asymmetry": 0.18}, "C13": {"Vzz_1e21_V_per_m2": 4.2, "asymmetry": 0.1}, "O1": {"Vzz_1e21_V_per_m2": -16.0, "asymmetry": 0.81, "isotope": "17O", "quadrupole_coupling_size_MHz": 9.89, "highest_NQR_line_MHz": 2.7}, "O2": {"Vzz_1e21_V_per_m2": 20.0, "asymmetry": 0.07, "isotope": "17O", "quadrupole_coupling_size_MHz": 12.4, "highest_NQR_line_MHz": 3.71}, "O3": {"Vzz_1e21_V_per_m2": 19.4, "asymmetry": 0.03, "isotope": "17O", "quadrupole_coupling_size_MHz": 12.0, "highest_NQR_line_MHz": 3.61}, "O4": {"Vzz_1e21_V_per_m2": 19.3, "asymmetry": 0.03, "isotope": "17O", "quadrupole_coupling_size_MHz": 12.0, "highest_NQR_line_MHz": 3.59}, "O5": {"Vzz_1e21_V_per_m2": 19.5, "asymmetry": 0.04, "isotope": "17O", "quadrupole_coupling_size_MHz": 12.1, "highest_NQR_line_MHz": 3.63}, "N1": {"Vzz_1e21_V_per_m2": -9.27, "asymmetry": 0.44, "isotope": "14N", "quadrupole_coupling_size_MHz": 4.58, "highest_NQR_line_MHz": 3.94}, "N2": {"Vzz_1e21_V_per_m2": -6.74, "asymmetry": 0.77, "isotope": "14N", "quadrupole_coupling_size_MHz": 3.33, "highest_NQR_line_MHz": 3.14}, "N3": {"Vzz_1e21_V_per_m2": -9.39, "asymmetry": 0.26, "isotope": "14N", "quadrupole_coupling_size_MHz": 4.64, "highest_NQR_line_MHz": 3.78}, "N4": {"Vzz_1e21_V_per_m2": -6.59, "asymmetry": 0.06, "isotope": "14N", "quadrupole_coupling_size_MHz": 3.26, "highest_NQR_line_MHz": 2.49}, "H1": {"Vzz_1e21_V_per_m2": 2.89, "asymmetry": 0.05, "isotope": "2H", "quadrupole_coupling_size_MHz": 0.2, "highest_NQR_line_MHz": 0.152}, "H2": {"Vzz_1e21_V_per_m2": 2.68, "asymmetry": 0.07, "isotope": "2H", "quadrupole_coupling_size_MHz": 0.185, "highest_NQR_line_MHz": 0.142}, "H3": {"Vzz_1e21_V_per_m2": 2.81, "asymmetry": 0.05, "isotope": "2H", "quadrupole_coupling_size_MHz": 0.194, "highest_NQR_line_MHz": 0.148}, "H4": {"Vzz_1e21_V_per_m2": 2.8, "asymmetry": 0.07, "isotope": "2H", "quadrupole_coupling_size_MHz": 0.193, "highest_NQR_line_MHz": 0.149}, "H5": {"Vzz_1e21_V_per_m2": 3.22, "asymmetry": 0.17, "isotope": "2H", "quadrupole_coupling_size_MHz": 0.223, "highest_NQR_line_MHz": 0.176}, "H6": {"Vzz_1e21_V_per_m2": 2.74, "asymmetry": 0.03, "isotope": "2H", "quadrupole_coupling_size_MHz": 0.189, "highest_NQR_line_MHz": 0.143}, "H7": {"Vzz_1e21_V_per_m2": 2.75, "asymmetry": 0.08, "isotope": "2H", "quadrupole_coupling_size_MHz": 0.19, "highest_NQR_line_MHz": 0.147}, "H8": {"Vzz_1e21_V_per_m2": 2.72, "asymmetry": 0.1, "isotope": "2H", "quadrupole_coupling_size_MHz": 0.188, "highest_NQR_line_MHz": 0.146}, "H9": {"Vzz_1e21_V_per_m2": 2.73, "asymmetry": 0.09, "isotope": "2H", "quadrupole_coupling_size_MHz": 0.189, "highest_NQR_line_MHz": 0.146}, "H10": {"Vzz_1e21_V_per_m2": 2.89, "asymmetry": 0.05, "isotope": "2H", "quadrupole_coupling_size_MHz": 0.2, "highest_NQR_line_MHz": 0.153}, "H11": {"Vzz_1e21_V_per_m2": 2.79, "asymmetry": 0.07, "isotope": "2H", "quadrupole_coupling_size_MHz": 0.193, "highest_NQR_line_MHz": 0.148}, "H12": {"Vzz_1e21_V_per_m2": 2.82, "asymmetry": 0.04, "isotope": "2H", "quadrupole_coupling_size_MHz": 0.195, "highest_NQR_line_MHz": 0.148}, "S": {"Vzz_1e21_V_per_m2": 14.9, "asymmetry": 0.48, "isotope": "33S", "quadrupole_coupling_size_MHz": 25.1, "highest_NQR_line_MHz": 13.0}, "Cl": {"Vzz_1e21_V_per_m2": 1.11, "asymmetry": 0.28, "Vzz_axis": "towards a neighbouring O", "isotope": "35Cl", "quadrupole_coupling_size_MHz": 2.2, "highest_NQR_line_MHz": 1.11}}}, "ground_state": {"method": "r²SCAN+rVV10", "program": "our DFT code", "energy_above_hull_meV_per_atom": 486, "magnetic_order": "ferromagnetic", "kind_of_order_is_decided_in_this_method": false}, "notes_on_the_results": {"notes": ["By Löwdin's projections, Cl's p orbital along the axis of Vzz holds 1.02 electrons, and the two across it 1.01 each on average. These counts move charge from anions to cations, so they compare only between sites with like neighbours, and to about 0.03 electron. In our tests an imbalance of under 0.2 electron followed the gradient poorly.", "Where the asymmetry is near 1, Vzz's sign and axis say little.", "The remaining notes are on the crystal's structure and ground state.", "The magnetic order is undecided, since the lowest states are too close to rank with confidence. The spins lie 8.8 Å or more apart and hardly couple, so they would be paramagnetic at all but the lowest temperatures."]}, "run_times": {"this_property": ["Our DFT code, r²SCAN+rVV10 single point with electric field gradients (73 atoms, 64 k-points, spin-polarised): 4.7 min on 16 vCPUs (Intel Xeon).", "Our DFT code, r²SCAN+rVV10 single point (73 atoms, 64 k-points, spin-polarised): 3.2 min on 16 vCPUs (Intel Xeon).", "Together these used 2.1 vCPU-hours."]}}